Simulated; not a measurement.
{"formula": "NiIrO4", "space_group": "Cmmm", "property": "magnetic ground state among collinear orders", "method": {"name": "r²SCAN+U (U = 2.4 eV on Ni)", "program": "The DFT code, and the DFT code for spin–orbit coupling, in r²SCAN's locally collinear form", "known_error": "On oxides and halides with a U in our tests, it told rightly whether a magnet has a net moment or is an antiferromagnet in 158 of 184, missed measured ordered moments by 0.3 μB on average, and gave an order to 10 of 11 that really have none. Its competing phases and elements may have used one too. Put on one zero, their energies agreed within 0.13 meV per atom in nine of ten, but about one magnetic run in fifty ended in another state."}, "notes": ["The moments are spins alone, and a site's is that within a sphere whose radius is about 0.4 of its atom's shortest bond.", "A label such as O2 counts that element's sites, in the structure's order.", "The values with spin–orbit coupling rest on a further run, with no atom moved and the spins started along c. All the others leave it out."], "caution": "Some of these results are doubtful; see the notes after them.", "structure": {"cell": {"a": 6.235, "b": 6.466, "c": 3.083}, "sites": [["Ni", "2a", 0, 0, 0], ["Ir", "2c", 0.5, 0, 0.5], ["O", "4h", 0.2052, 0, 0.5], ["O", "4i", 0, 0.3093, 0]], "relaxed_in": "r²SCAN+U (U = 2.4 eV on Ni)", "starting_structure": "a calculated one, made by putting other elements into a structure from the Materials Project or the Crystallography Open Database and relaxing it with the learned potential PET-OMat"}, "values": {"magnetic_order": "antiferromagnetic", "kind_of_order_is_decided_in_this_method": true, "net_moment_μB_per_formula_unit": 0.0, "site_moments_μB": {"Ni": [1.6, -1.6], "Ir": [0.28, -0.28], "O2": [0.09, -0.09]}, "with_spin_orbit": {"sizes_of_spin_moments_μB": {"Ni": 1.6, "Ir": 0.2}}, "without_it_on_the_same_k_points": {"sizes_of_spin_moments_μB": {"Ni": 1.61, "Ir": 0.29}}, "list_of_orders": [{"order": "the ground state's order (spins opposed in none of the Ni–Ni pairs at 3.08 Å, all at 4.49 Å and none at 6.24 Å)", "energy_meV_per_magnetic_atom": -10.1}, {"order": "spins opposed in none of the Ni–Ni pairs at 3.08 Å, half at 4.49 Å and none at 6.24 Å", "energy_meV_per_magnetic_atom": -6.3}, {"order": "parallel spins on Ni with Ir opposed", "energy_meV_per_magnetic_atom": 0}, {"order": "spins opposed in half of the Ni–Ni pairs at 3.08 Å, none at 4.49 Å and none at 6.24 Å", "energy_meV_per_magnetic_atom": 83}, {"order": "spins opposed in all of the Ni–Ni pairs at 3.08 Å, all at 4.49 Å and none at 6.24 Å", "energy_meV_per_magnetic_atom": 141}]}, "ground_state": {"method": "r²SCAN+U", "program": "The DFT code, and the DFT code for spin–orbit coupling, in r²SCAN's locally collinear form", "energy_above_hull_meV_per_atom": 0}, "notes_on_the_results": {"notes": ["By their coarse meshes of k-points, the list's energies can be several meV off.", "Spins are parallel out to 3.08 Å, and opposed in all of the Ni–Ni pairs at 4.49 Å and in all at 5.45 Å. The spins form alternating (010) layers, 3.2 Å apart.", "This is the lowest state found from 12 collinear starts. The list's distances and energies, per Ni, are from rougher runs with fewer k-points, on the structure relaxed from parallel spins. With the two compared states relaxed and with the full k-points, this state lies 11.2 meV per Ni below the state whose large Ni spins are parallel. The list leaves out further states, from +87 up.", "The electrons with a U may settle in several states, and this is the lowest that a search found in this cell.", "The crystal comes out as a metal with its U, which suits insulators: a U favours moments, and an order of charges or orbitals that would open a gap can be missed.", "Spin–orbit coupling takes the ground state's density of states at the Fermi level from 0.25 to 0.08 per eV per atom. The states vary steeply with energy near the Fermi level, so their average can be far from the density at that level itself.", "That build's U acts on slightly different orbitals, and its runs started from the ground state's moments, but not from its filling of the orbitals. Of the run without the coupling, the DFT code warned, as it usually does for a metal with a U, that a state with another order of spins, orbitals or charges may be lower and have a gap.", "With spin–orbit coupling, Ir's spin density can point many ways within each atom, and r²SCAN has no unique form for that. The run with it takes the locally collinear form, which follows the spin's direction at each point. The gap and Ir's spin can depend strongly on that choice, and on the code. The projected form, which is the DFT code's default and takes only the spin along one axis, tends to give narrower gaps, and the multicollinear form wider ones. None is known to be the most accurate.", "The integral of the spin density's size, whatever its direction, is 2.50 μB per formula unit with the coupling and 2.52 without it."]}}